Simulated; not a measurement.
{"step": "CH2NH* → CH2N* + H*", "face": "δ-Ni₂Si(100)", "about": "Part of a network of reactions for the thermal atomic layer deposition of Ni2Si on itself. The slab was cut from the crystal at rev-vdW-DF2's lattice (a = 5.016, b = 3.715, c = 7.040 Å), and is 6.9 Å thick, with its lowest 44% of atoms held and Ni outermost. In rev-vdW-DF2 it had the lowest surface energy, by only 1 to 3%, of 57 endings of 9 low-index faces that aren't polar, each in its smallest cell, at chemical potentials midway between those of the film's equilibria with its two neighbouring solids. In rev-vdW-DF2's tests of this slab with Cl, CO and an adatom, a finer k-mesh than the energies' moved an energy of adsorption by up to 0.007 eV (0.5%), a wider cell (where the site was the same) by 0.009 eV (0.7%), and more held layers by 0.07 eV (5.0%), where the percentages are of those energies' mean size. The film is taken to be this form of the crystal, though it may grow in another, or be amorphous.", "method": "Plane-wave PAW DFT in our DFT code. rev-vdW-DF2 made the structures and vibrations, from starts that learned potentials proposed, and r²SCAN+rVV10, optB88-vdW and RPBE are single points on those structures. optB88-vdW is close kin to rev-vdW-DF2, so their agreement shows little, and RPBE has no dispersion, so it binds large fragments too weakly. A star marks what is adsorbed. Each fragment is alone in its cell on a clean face, where a film that grows is crowded and rough. Energies are electronic, with no zero-point energy unless they say so. The slab is Ni48Si24, with its lowest 32 atoms held, in a cell of 1.05 nm² by 22.5 Å, with a dipole correction. Its k-mesh is 2×2 shifted for structures and 3×3 for energies, which are extrapolated from a Gaussian smearing of 0.2 eV. Each energy had a search for lower electronic states. rev-vdW-DF2's also tested for a magnet, and the other methods have spin only where it found one. Wavenumbers are with the slab held still, so by the reduced mass the stretch of a bond to one of its atoms is too low, by up to about half where that atom is much the lighter. Reactants and products are each at their lowest found, and apart, from runs that aren't among those timed here. Free molecules and solids were relaxed in rev-vdW-DF2 too, in cells and meshes of their own, and each method has one cutoff for them and the slab. Atoms count as bonded within 1.22 times the sum of their covalent radii plus 0.1 Å, and hollows of different stacking aren't told apart.", "search": "The learned potential PET-MAD began 18 scans and 40 guesses with the bonds half made, and refined the lowest, which it also tried at 24 other places. Another learned potential climbed from 32 copies of the lowest tops. DFT tried 4 of the lowest paths, and a lower one may exist. Moves between sites and conformers are taken to be faster than the step. One calculator jumped between all these structures, which is the likely cause of any warning on its trajectory's energy.", "known_errors": ["Against 15 barriers of small molecules on Ru, Rh, Ir and NiAl, derived from measurements (three are those of functionals that match molecular beams, one of them RPBE), the mean absolute error was 0.41 eV (46% of the mean size) in rev-vdW-DF2, 0.50 (55%) in r²SCAN+rVV10, 0.35 (39%) in optB88-vdW and 0.16 (18%) in RPBE. On average rev-vdW-DF2 put the 7 from the gas 0.56 eV (77%) too low, the 5 splittings on the surface 0.29 eV (31%) too low and the 3 recombinations 0.28 eV (22%) too high. In rev-vdW-DF2, 29 differences between them of over 0.2 eV (0.87 on average) were 58% off, and 86% had the right sign. So rev-vdW-DF2 missed our pass mark (0.2 eV and 25%, with differences under 50% off and 85% right in sign). RPBE met it. Trends between faces are barely tested. No measured case had a halogen, a precursor or a large ligand, or was on Mo or a silicide.", "A random 162 steps were searched again on PET-MAD alone, about three times as hard and from another seed. In rev-vdW-DF2 its top was over 0.1 eV lower (about 14% of a typical barrier) in 24, and that much higher in 11. Only 10 of the lower ones were converged saddles that lead to the products, and those were at most 0.5 eV lower.", "As a test of the program alone, VASP made r²SCAN+rVV10 single points on the same structures for 1099 steps of smaller fragments without spin. Its barriers differed from our DFT code's by a mean 0.004 eV (0.6% of their mean size), and by at most 0.03."], "outcome": "The top is a saddle that was converged on DFT's forces, with a negative curvature along its mode. DFT relaxations from its two sides gave the structures before and after it. Those could stop at 0.05 eV/Å, so either may be a shelf and no true minimum.", "top_above_the_reactants_eV": {"rev-vdW-DF2": 1.28, "r²SCAN+rVV10": 1.38, "optB88-vdW": 1.29, "RPBE": 1.38, "range": "0.10 eV, 8% of their mean size (0.10 eV without RPBE)"}, "top_above_the_free_molecule_eV": {"rev-vdW-DF2": -0.28, "r²SCAN+rVV10": -0.42, "optB88-vdW": -0.19, "RPBE": 0.57, "range": "0.99 eV, 271% of their mean size (0.23 eV without RPBE)", "signs": "differ, but only by RPBE's"}, "reaction_energy_eV": {"rev-vdW-DF2": 0.26, "r²SCAN+rVV10": 0.33, "optB88-vdW": 0.23, "RPBE": 0.18, "range": "0.15 eV, 60% of their mean size (0.10 eV without RPBE)", "signs": "agree"}, "rates": {"about": "By transition-state theory, at kT/h over the highest in free energy of the top and the two sides, with no tunnelling, diffusion or count of equivalent paths. Where two fragments meet, a constant is per site, and is to be multiplied by both coverages. The adsorbate's atoms vibrate harmonically on a rigid slab, with imaginary modes and those under 50 cm⁻¹ raised to that, which understates the entropy of what is loosely bound.", "°C": [200, 300, 400], "forward": {"rev-vdW-DF2_zero_point_change_to_the_top_eV": -0.18, "rev-vdW-DF2_prefactor_over_the_top_at_300_°C_per_s": "7.3e+12", "log10_rate_constant_per_s": {"rev-vdW-DF2": [1.1, 3.2, 4.7], "r²SCAN+rVV10": [0.0, 2.3, 3.9], "optB88-vdW": [0.9, 3.1, 4.6], "RPBE": [0.0, 2.3, 3.9], "range": [1.1, 0.9, 0.8], "range_without_RPBE": [1.1, 0.9, 0.8]}}, "backward": {"rev-vdW-DF2_zero_point_change_to_the_top_eV": -0.02, "rev-vdW-DF2_prefactor_over_the_top_at_300_°C_per_s": "1.9e+12", "log10_rate_constant_per_s": {"rev-vdW-DF2": [1.6, 3.5, 4.8], "r²SCAN+rVV10": [1.2, 3.2, 4.5], "optB88-vdW": [1.2, 3.1, 4.5], "RPBE": [-0.3, 1.9, 3.4], "range": [1.9, 1.6, 1.4], "range_without_RPBE": [0.4, 0.4, 0.3]}}, "from_the_gas": {"about": "Of an ideal gas that is trapped at every collision, and then either leaves or takes this step, on 15 sites a nm².", "collisions_per_site_and_s_at_10_Pa": [15000.0, 14000.0, 13000.0], "log10_chance_per_collision": {"rev-vdW-DF2": [-0.9, -1.5, -1.8], "r²SCAN+rVV10": [-0.1, -0.4, -0.8], "optB88-vdW": [-1.8, -2.2, -2.5], "RPBE": [-9.9, -8.9, -8.1], "range": [9.8, 8.5, 7.3], "range_without_RPBE": [1.7, 1.8, 1.7]}}}, "in_rev-vdW-DF2": {"apart": {"CH2NH*": "C to 1 Ni; N to 1 Ni and 1 Si", "CH2N*": "N to 1 Ni and 1 Si", "H*": "H to 2 Ni"}, "along_the_path": {"before": {"eV_against_the_top_on_the_structures_mesh": -0.57, "parting_N4–H5_Å": 1.03, "bonded": "C to 1 Ni; N to 1 Ni and 1 Si"}, "top": {"eV_against_the_top_on_the_structures_mesh": 0.0, "parting_N4–H5_Å": 1.47, "bonded": "C to 1 Ni; N to 2 Ni and 1 Si; H to 1 Ni"}, "after": {"eV_against_the_top_on_the_structures_mesh": -0.98, "parting_N4–H5_Å": 3.06, "bonded": "C to 1 Ni; N to 2 Ni and 1 Si; H to 2 Ni"}}, "at_the_top": {"bonds_to_the_slab_Å": {"C1–Ni(s)": [2.02], "N4–Si(s)": [1.86], "N4–Ni(s)": [1.94, 1.98], "H5–Ni(s)": [1.53]}, "own_bonds_Å": {"C1–H2": 1.09, "C1–H3": 1.09, "C1–N4": 1.37}, "bader_charge_e": -0.79, "bader_charges_e": {"C1": 0.33, "H2": 0.06, "H3": 0.06, "N4": -1.32, "H5": 0.07}, "work_function_eV": {"clean": 4.95, "with_it": 4.58}, "d_band_centre_of_the_bonded_atoms_when_clean_eV": -1.48, "largest_move_of_a_slab_atom_Å": 0.36, "wavenumbers_cm-1": "1034i 174 252 375 399 443 540 695 903 1112 1207 1431 1733 2991 3093", "structure_Å": "C1 0.00 0.00 1.59; H2 0.58 -0.63 2.27; H3 -0.07 1.07 1.82; N4 -1.07 -0.57 0.94; H5 -1.48 -1.84 1.56; Ni(s) 0.41 -0.36 -0.36; Si(s) -1.97 0.11 -0.54; Ni(s) -1.32 -2.30 0.11"}}, "notes": ["No barrier was sought between the gas and its adsorbed state."], "run_times": ["a search for a fragment's poses with the learned potential PET-MAD (77 atoms): 181 s on 16 vCPUs (AMD EPYC).", "a search for a step's saddles with the learned potential PET-MAD (77 atoms): 605 s on 16 vCPUs (AMD EPYC).", "rev-vdW-DF2 search for a saddle and its ends in our DFT code, with the learned potential PET-MAD choosing the steps, 2 runs (77 atoms): 561 to 1,163 s each on 16 vCPUs (AMD EPYC, Intel Xeon).", "rev-vdW-DF2 relaxation of a slab in our DFT code (72 atoms): 23 s on 16 vCPUs (AMD EPYC).", "rev-vdW-DF2 single point on a slab in our DFT code, with a search for lower electronic states, 3 runs (72 to 77 atoms): 21 to 215 s each on 16 vCPUs (AMD EPYC).", "r²SCAN+rVV10 single point on a slab in our DFT code, with a search for lower electronic states, 2 runs (72 to 77 atoms): 89 to 147 s each on 16 vCPUs (AMD EPYC).", "optB88-vdW single point on a slab in our DFT code, with a search for lower electronic states, 2 runs (72 to 77 atoms): 32 to 84 s each on 16 vCPUs (AMD EPYC).", "RPBE single point on a slab in our DFT code, with a search for lower electronic states, 2 runs (72 to 77 atoms): 26 to 31 s each on 16 vCPUs (AMD EPYC).", "searches for saddles and their ends with a learned potential, and not DFT (77 atoms): 9 s on one shared H100.", "rev-vdW-DF2 force constants of an adsorbate by finite differences in our DFT code (77 atoms): 800 s on 16 vCPUs (Intel Xeon)."]}